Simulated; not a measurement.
{"formula": "CuMgInTe3", "space_group": "Cm", "property": "a calculation that gave no result", "of": {"calculation": "a switching path"}, "method": {"name": "a switching path, for the crystal as relaxed in r²SCAN+rVV10", "program": "The DFT code for the ground state"}, "notes": ["The remaining notes are on the crystal's structure and ground state.", "r²SCAN+rVV10 puts Cu's and Ag's filled d levels too high, so such a compound's gap is typically 0.6 to 1.1 eV too narrow, and can close.", "With spin–orbit coupling a gap in r²SCAN+rVV10 is usually too narrow, so it needn't be nearer the real one than the gap without."], "structure": {"cell": {"a": 14.748, "b": 4.443, "c": 6.277, "beta": 115.18}, "sites": [["Cu", "2a", 0, 0, 0], ["Mg", "2a", 0.3384, 0, 0.3245], ["In", "2a", 0.6631, 0, 0.6373], ["Te", "2a", 0.1572, 0, 0.9131], ["Te", "2a", 0.4985, 0, 0.2042], ["Te", "2a", 0.8448, 0, 0.5957]], "relaxed_in": "r²SCAN+rVV10", "starting_structure": "a calculated one, made by putting other elements into a structure from the Materials Project or the Crystallography Open Database and relaxing it with the learned potential PET-OMat"}, "ground_state": {"method": "r²SCAN+rVV10", "program": "dft", "energy_above_hull_meV_per_atom": 27, "magnetic_order": "none"}, "notes_on_the_results": {"notes": ["The polarisation would be the change from a reference, a non-polar structure halfway to the reversed crystal, and each one that DFT was given couldn't be relaxed, or changed too far as it relaxed. The search found only far references, which take a large shear, or a shift of over 1.2 Å for some atom or 0.56 Å as a root mean square. A real crystal may well not switch by so long a route. Of three far references that were found, DFT was given only the nearest two."]}, "run_times": {"this_calculation": ["The learned potential PET-OMat, screening of polarisation-switching paths (6 atoms, 3 paths): 10 s on 4 vCPUs (Intel Xeon).", "r²SCAN+rVV10 relaxation, 5 runs (6 atoms): from 14 s (120 k-points, 6 steps) to 38 s (112 k-points, 24 steps) on 16 vCPUs (AMD EPYC), summing to 2.4 min.", "r²SCAN+rVV10 single point, 3 runs (6 atoms): from 10 s (252 k-points) to 18 s (528 k-points) on 16 vCPUs, summing to 42 s.", "Together these used 49 vCPU-minutes."]}}